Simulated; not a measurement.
{"formula": "C5H7NO5S", "space_group": "P2_1/c", "property": "relaxed structure and formation energy", "method": {"name": "r²SCAN+rVV10", "program": "dft", "known_error": "On molecular and organic crystals with hydrogen in our tests, none with a Hubbard U, it put 14 formation energies 0.1 eV per atom below their measured enthalpies, and made volumes 5% too small, on average. Its competing phases and elements may have used any of our builds. Put on one zero, their energies agreed within 0.13 meV per atom in nine of ten, but about one magnetic run in fifty ended in another state."}, "notes": ["A learned potential took the relaxation's first steps, and DFT finished it. No distortion of lower symmetry was looked for, except any that an order of spins or orbitals brings, so the crystal may be unstable against one.", "The hull is built from a list of measured and predicted phases of these elements, in the same method. Most of those were relaxed by a learned potential and then loosely by DFT, which in a few left the potential's cell as it was.", "The formation energy leaves out zero-point energy, which matters with so much hydrogen.", "The cohesive energy is relative to free atoms, and not to free molecules.", "An organic compound can lie far above the hull and still keep, since its bonds change only over high barriers.", "The groups are judged by their atoms' distances, and leave out bonds to metals.", "A label such as C1 counts that element's sites, in the structure's order.", "The formation energy is relative to graphite, H₂ molecules, O₂ molecules, N₂ molecules and orthorhombic S₈.", "In a crystal of molecules, the gap in r²SCAN+rVV10 was typically 35 to 45% narrower than by G₀W₀ in our tests."], "values": {"formation_energy_eV_per_atom": -0.49, "energy_above_hull_meV_per_atom": 295, "cohesive_energy_eV_per_atom": 4.54, "band_gap_eV": 4.77, "gap_is_direct": false, "least_direct_gap_eV": 4.86, "density_g_per_cm3": 1.74, "volume_Å3_per_atom": 9.72, "magnetic_order": "none", "covalent_groups_of_non_metals_per_formula_unit": {"C5H7NO5S": 1}, "dimensions_of_bonding": 0, "is_polar": false, "nearest_neighbours_Å": {"C–H": 1.08, "C–O": 1.2, "O–N": 1.38, "O–S": 1.43}, "neighbours": {"C1 and C5": "1 O at 1.20 to 1.21 Å, 1 N at 1.40 Å and 1 C at 1.50 Å", "C2 and C4": "2 H at 1.08 to 1.09 Å (108 to 109° apart) and 2 C at 1.50 to 1.53 Å (C–C–C 105 to 106°)", "C3": "3 H at 1.09 Å and 1 S at 1.75 Å", "H1, H2, H3, H4, H5, H6 and H7": "1 C at 1.08 to 1.09 Å", "O1 and O4": "1 C at 1.20 to 1.21 Å", "O2": "1 N at 1.38 Å and 1 S at 1.66 Å (N–O–S 115°)", "O3 and O5": "1 S at 1.43 Å", "N": "1 O at 1.38 Å and 2 C at 1.40 Å", "S": "3 O (2 at 1.43 and 1 at 1.66 Å, the nearest two 121° apart) and 1 C at 1.75 Å"}, "lowest_mixture_of_other_formulas": [{"formula": "NH4HCO3", "space_group": "Pccn", "share_of_atoms": 0.526, "formation_energy_eV_per_atom": -0.965, "structure_is_from": "the Materials Project"}, {"formula": "C", "share_of_atoms": 0.184}, {"formula": "H2O", "space_group": "R-3", "share_of_atoms": 0.158, "formation_energy_eV_per_atom": -1.067, "structure_is_from": "the Materials Project"}, {"formula": "CO2", "space_group": "Pa-3", "share_of_atoms": 0.079, "formation_energy_eV_per_atom": -1.384, "structure_is_from": "the Materials Project"}, {"formula": "S", "share_of_atoms": 0.053}], "energy_above_that_mixture_meV_per_atom": 295}, "measured": ["Measured at 100 K: a = 8.084 Å, b = 5.484 Å, c = 17.481 Å and β = 94.52° (Stefanowicz et al., Acta Crystallographica E, 2007; COD 2212712). The relaxed volume is 4.4% smaller. In the measured cell, the relaxed fractional coordinates put every atom but H within 0.11 Å of its measured place, and every H within 0.26 Å. A measured place of H is often rough, above all where it was found with X-rays, which hardly see H and put it too near the atom that it is bonded to.", "Measured: volume 10.17 Å³/atom (100 K, diffraction).", "Measured: volume 10.00 Å³/atom (293 K, diffraction)."], "structure": {"cell": {"a": 8.031, "b": 5.339, "c": 17.304, "beta": 95.26}, "sites": [["C", "4e", 0.1548, 0.0516, 0.2392], ["C", "4e", 0.2304, 0.0331, 0.3217], ["C", "4e", 0.2417, 0.2168, 0.052], ["C", "4e", 0.313, 0.7253, 0.8281], ["C", "4e", 0.3183, 0.6833, 0.2464], ["H", "4e", 0.1085, 0.2498, 0.0386], ["H", "4e", 0.1331, 0.0596, 0.3608], ["H", "4e", 0.2354, 0.6419, 0.3566], ["H", "4e", 0.286, 0.2017, 0.608], ["H", "4e", 0.3145, 0.2131, 0.5063], ["H", "4e", 0.3229, 0.1828, 0.3309], ["H", "4e", 0.4372, 0.7262, 0.8585], ["O", "4e", 0.0552, 0.1972, 0.2084], ["O", "4e", 0.1642, 0.704, 0.6252], ["O", "4e", 0.1865, 0.7275, 0.4894], ["O", "4e", 0.378, 0.4943, 0.2224], ["O", "4e", 0.4478, 0.6624, 0.5759], ["N", "4e", 0.2295, 0.6402, 0.6993], ["S", "4e", 0.2753, 0.6071, 0.5546]], "relaxed_in": "r²SCAN+rVV10", "before_relaxation": {"source": "a measured one from the Crystallography Open Database", "space_group": "P2_1/c", "cell": {"a": 8.084, "b": 5.484, "c": 17.481, "beta": 94.52}, "sites": [["C", "4e", 0.1513, 0.053, 0.2395], ["C", "4e", 0.2253, 0.04, 0.3212], ["C", "4e", 0.2392, 0.2063, 0.0523], ["C", "4e", 0.3138, 0.7078, 0.8279], ["C", "4e", 0.3149, 0.6959, 0.2478], ["H", "4e", 0.1204, 0.2355, 0.0403], ["H", "4e", 0.1375, 0.05, 0.3575], ["H", "4e", 0.2537, 0.6792, 0.3601], ["H", "4e", 0.2747, 0.2182, 0.6017], ["H", "4e", 0.3017, 0.2225, 0.512], ["H", "4e", 0.3051, 0.1748, 0.3323], ["H", "4e", 0.4286, 0.688, 0.8512], ["O", "4e", 0.0492, 0.1884, 0.2091], ["O", "4e", 0.166, 0.698, 0.6273], ["O", "4e", 0.1924, 0.7295, 0.4939], ["O", "4e", 0.3694, 0.5076, 0.2246], ["O", "4e", 0.4472, 0.6547, 0.5788], ["N", "4e", 0.2315, 0.6297, 0.7003], ["S", "4e", 0.2763, 0.6073, 0.5575]]}}, "notes_on_the_results": {"notes": ["The strongest bonds, judged by their lengths, form separate C₅H₇O₅NS groups, and the shortest contact between those is H–H at 2.25 Å. Between atoms other than H it is C–O at 2.74 Å.", "Another structure of this formula, in space group P2_1/c too, made of separate C₅H₆ON and HSO₄ groups, lies 139 meV per atom below the crystal. That structure has a formation energy of −0.629 eV per atom and 9.2 Å³ per atom, and is listed with 76 atoms in its primitive cell. On its own mesh of k-points, that structure's gap is 4.2 eV in r²SCAN+rVV10.", "No moments survive from a start with parallel spins.", "The band gap is indirect, from Γ to a point near k = (0.47, 0.46, −0.01). The least direct gap lies at a point near k = (0.41, 0.43, −0.1). Here k is in the reciprocal axes of the conventional cell."]}, "run_times": {"relaxation_and_ground_state": ["The learned potential PET-MAD, first guess at the structure, which DFT may not use (76 atoms): 39 s on 4 vCPUs (Intel Xeon).", "r²SCAN+rVV10 single point (76 atoms, 12 k-points, spin-polarised): 24 s on 16 vCPUs (Intel Xeon).", "r²SCAN+rVV10 relaxation, 2 runs (76 atoms): 30 s (60 k-points, 2 steps) and 59 s (12 k-points, 15 steps) on 16 vCPUs (Intel Xeon).", "r²SCAN+rVV10 single point with band energies, 3 runs (76 atoms, 12 k-points): from 28 s (bands at 36 k-points) to 38 s (bands at 42 k-points) on 16 vCPUs (Intel Xeon), summing to 1.7 min.", "Together these used 60 vCPU-minutes."]}}